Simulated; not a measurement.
{"formula": "YMoN3", "space_group": "C2/c", "property": "spin–orbit splittings at the band edges", "method": {"name": "r²SCAN with spin–orbit coupling", "program": "dft", "known_error": "In our tests on 11 semiconductors with no atom heavier than tellurium, r²SCAN's split-off energies were typically 5% under the measured ones (in Carrier and Wei, arXiv:cond-mat/0403409), while its gaps are usually too narrow, and its spin splittings have had only one test against measurement (Sakano et al., arXiv:1205.3005)."}, "notes": ["The bands, and so the gap, were made self-consistent with spin–orbit coupling, with no atom moved.", "The crystal has an inversion, which with time reversal keeps every level twofold, so no band's spins are split.", "Coordinates of k are in the reciprocal axes of the conventional cell.", "The remaining notes are on the crystal's structure and ground state.", "The gap in r²SCAN is typically 20 to 30% too narrow, by our tests."], "values": {"r²SCAN_gap_without_the_coupling_eV": 2.32, "r²SCAN_gap_with_the_coupling_eV": 2.32, "valence_top_at": "Γ", "conduction_bottom_at": "near k = (0.17, 0, −0.39)", "valence_spin_splitting_meV": 0, "valence_spin_splitting_coefficient_α_eV_Å": 0, "conduction_spin_splitting_meV": 0, "conduction_spin_splitting_coefficient_α_eV_Å": 0}, "structure": {"cell": {"a": 10.925, "b": 9.395, "c": 6.199, "beta": 110.72}, "sites": [["Y", "4e", 0, 0.0871, 0.25], ["Y", "4e", 0, 0.698, 0.25], ["Mo", "8f", 0.2097, 0.4078, 0.2359], ["N", "8f", 0.1107, 0.1117, 0.6523], ["N", "8f", 0.1344, 0.2414, 0.1515], ["N", "8f", 0.1417, 0.495, 0.4532]], "relaxed_in": "r²SCAN", "starting_structure": "a calculated one from the Materials Project"}, "ground_state": {"method": "r²SCAN", "program": "dft", "energy_above_hull_meV_per_atom": 0, "magnetic_order": "none"}, "notes_on_the_results": {"notes": ["Without the coupling, neither edge is a threefold level that lies clear of the other bands, so no split-off energy is given."]}, "run_times": {"this_property": ["r²SCAN+SOC single point with band energies (20 atoms, 36 k-points, with a search for the band edges): 5.2 min on 16 vCPUs (AMD EPYC)."]}}